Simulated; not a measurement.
{"formula": "Ba(OH)2·H2O", "space_group": "Pmc2_1", "property": "Pockels effect", "method": {"name": "r²SCAN perturbation theory for χ⁽²⁾, the Raman tensors and the Born charges, and r²SCAN+rVV10 finite displacements for the vibrations at Γ, in a clamped cell at 0 K and at low optical frequency", "program": "The DFT code, with our own scripts for combining those by Veithen, Gonze and Ghosez's formula", "known_error": "In our tests on ten bulk crystals with gaps over 1.5 eV in r²SCAN, a main entry was typically 16% from the measured one and 0.6 to 1.3 times it, but three or four times off against films of AlN and GaN, and other entries were rougher."}, "notes": ["r is in Voigt's notation, with x, y and z along a, b and c. Symmetry gives the entries that aren't listed, and all change sign in the inverted crystal.", "Each largest value is over all polarisations of the light and directions of the field. The field's sense, which isn't given, is the one that makes r positive, and its parts' signs follow that.", "A field E changes the refractive index n by −n³rE/2.", "The groups that contain hydrogen are held in one orientation here. In a real crystal such groups often turn or are disordered, which can average their share of the effect away.", "The remaining notes are on the crystal's structure and ground state.", "The gap in r²SCAN+rVV10 is typically 20 to 30% too narrow, by our tests."], "structure": {"cell": {"a": 3.914, "b": 6.259, "c": 6.77}, "sites": [["Ba", "2a", 0, 0.1503, 0], ["O", "2a", 0, 0.2925, 0.3934], ["O", "2b", 0.5, 0.0613, 0.7176], ["O", "2b", 0.5, 0.4717, 0.0336], ["H", "2b", 0.5, 0.1916, 0.6407], ["H", "2b", 0.5, 0.4843, 0.1759], ["H", "4c", 0.2004, 0.3732, 0.448]], "relaxed_in": "r²SCAN+rVV10", "starting_structure": "a calculated one from the Materials Project"}, "values": {"largest_r_pm_per_V": 0.69, "largest_n3r_pm_per_V": 3.03, "largest_n3r_over_the_permittivity_along_the_field_pm_per_V": 0.4, "of_the_largest_r": {"light_polarised": "at θ = 48° from z and φ = 90° from x", "field": "at θ = 77° from z and φ = 90° from x", "electrons_part_pm_per_V": 0.48, "ions_part_pm_per_V": 0.21, "clamped_permittivity_along_the_field": 7.59, "vibrations_that_give_most": [{"frequency_cm-1": 195, "part_pm_per_V": 0.4, "kinetic_energy": "79% on O and 18% on Ba"}, {"frequency_cm-1": 180, "part_pm_per_V": -0.37, "kinetic_energy": "84% on O"}]}, "r_pm_per_V": {"r42": -0.68, "r51": -0.52, "r23": -0.4, "r33": 0.15, "r13": 0.02}, "electrons_parts_pm_per_V": {"r42": -0.43, "r51": -0.15, "r23": -0.41, "r33": -0.21, "r13": -0.14}, "ions_parts_pm_per_V": {"r42": -0.25, "r51": -0.38, "r23": 0.01, "r33": 0.36, "r13": 0.15}, "refractive_indices_for_light_polarised": {"along a": 1.687, "along b": 1.647, "along c": 1.623}}, "ground_state": {"method": "r²SCAN+rVV10", "program": "dft", "energy_above_hull_meV_per_atom": 0, "magnetic_order": "none"}, "notes_on_the_results": {"notes": ["The electrons' response keeps r²SCAN's own gap, which is about 5.0 eV on its k-mesh, though a mesh can miss the band edges. The cell is clamped, as above its acoustic resonances, so the part that a piezoelectric strain adds is left out.", "An assumed error of 0.06 eV/Å² in the force constants could change the largest r by about 0.07 pm/V.", "The product n³r is largest for about the same light and field as r.", "The ratio of n³r to the clamped permittivity along the field is largest for about the same light and field as r."]}, "run_times": {"this_property": ["r²SCAN DFPT Raman tensors and χ⁽²⁾ with their ground state (16 atoms, 36 k-points, 96-point k-mesh for the density and further k-points of its own for the field's response): 20 s on 16 vCPUs (AMD EPYC).", "r²SCAN+rVV10 finite-difference Γ-point phonons with their ground state (16 atoms, 54 k-points): 59 s on 16 vCPUs (AMD EPYC).", "r²SCAN DFPT permittivity and Born charges with their ground state (16 atoms, 54 k-points, further k-points of its own for the field's response): 10 s on 16 vCPUs (AMD EPYC).", "Together these used 24 vCPU-minutes."]}}